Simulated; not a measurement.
{"formula": "CrRu4Al3", "space_group": "P4/mmm", "property": "plasma frequency and Fermi velocity", "method": {"name": "r²SCAN", "program": "The DFT code and BoltzTraP2 26.3.1", "known_error": "In our tests on 28 metals, its plasma frequencies missed the measured ones by 13% in the median and were mostly too high, most of all in the magnets Fe and FeSn, at 1.7 and 2.6 times the measured."}, "notes": ["BoltzTraP2 interpolated the bands from 680 irreducible k-points. The sums over the Fermi surface are at 300 K, without spin–orbit coupling. The plasma frequency is Drude's, unscreened. All electrons are taken to have one mean free path λ, which isn't calculated. Correlations that make electrons heavier are left out.", "These are the figures of the magnetic order that is given, and can change much with that order.", "The remaining notes are on the crystal's structure and ground state.", "r²SCAN puts the magnetic metals Cr, Fe and Co too low in energy beside many of their compounds, so one that has been made can seem unstable, most of all where that element is among its competing phases.", "r²SCAN can give a metal moments that are too large, or that the real one lacks, and can choose the wrong order."], "caution": "The crystal's structure or ground state is in some doubt; see the notes after the results.", "structure": {"cell": {"a": 2.965, "c": 12.006}, "sites": [["Cr", "1a", 0, 0, 0], ["Ru", "2h", 0.5, 0.5, 0.1232], ["Ru", "2h", 0.5, 0.5, 0.3742], ["Al", "1b", 0, 0, 0.5], ["Al", "2g", 0, 0, 0.2528]], "relaxed_in": "r²SCAN", "starting_structure": "a calculated one from the Alexandria database"}, "values": {"plasma_frequency_eV": 4.63, "rms_fermi_velocity_1e5_m_per_s": 4.36, "resistivity_times_mean_free_path_1e-16_ohm_m2": 12.1, "lowest_plasma_frequency_eV": 1.46, "highest_plasma_frequency_eV": 5.57, "resistivity_times_mean_free_path_along_best_axis_1e-16_ohm_m2": 8.56, "resistivity_times_mean_free_path_along_worst_axis_1e-16_ohm_m2": 66.9}, "ground_state": {"method": "r²SCAN", "program": "dft", "energy_above_hull_meV_per_atom": 14, "magnetic_order": "antiferromagnetic", "kind_of_order_is_decided_in_this_method": false}, "notes_on_the_results": {"notes": ["The plasma frequency is 5.57 eV in the ab plane and 1.46 along c, with a root mean square of 4.63. On their own k-mesh, these sums have 0.57 states per eV and atom at the Fermi level.", "The resistivity times λ is 8.56 × 10⁻¹⁶ Ω m² in the ab plane and 66.9 along c, with a harmonic mean of 12.1.", "The remaining notes are on the crystal's structure and ground state.", "The magnetic order is undecided, since the lowest states are too close to rank with confidence."]}, "run_times": {"this_property": ["r²SCAN single point with band energies, 8 runs (16 atoms, 512 k-points, spin-polarised): from 22 s (bands at 56 k-points) to 56 s (bands at 320 k-points) on 16 vCPUs (AMD EPYC), summing to 5.4 min.", "BoltzTraP2, band interpolation and Boltzmann transport, 4 runs (16 atoms, 34 bands): from 11 s (56 irreducible k-points) to 23 s (680 irreducible k-points) on 4 vCPUs (Intel Xeon), summing to 66 s.", "Together these used 91 vCPU-minutes."]}}